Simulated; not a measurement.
{"formula": "Cr5S6", "space_group": "P-31c", "property": "surface energy and work function", "of": {"face": "(2 -1 -1 4)", "termination": "3 S, with 5 Cr at 0.30 Å beneath it as cut"}, "method": {"name": "r²SCAN on a slab", "program": "dft", "known_error": "In our r²SCAN tests on four faces of Fe and Ni, work functions were 0.25 to 1.0 eV too low, and Fe's mean surface energy matched measurement; other magnets' are untested."}, "notes": ["The slab was started in the crystal's magnetic order, and no other was tried at the face.", "The surface stress is rough: in our test on one face of a metal, it went from 0.8 to 1.9 N/m with the mesh and the thickness.", "The moments are sizes, for each element's outermost atoms, however deep those lie. Each is within a sphere whose radius is about 0.4 of its atom's shortest bond, so a change in that bond at the face changes the value by that alone.", "The cut breaks 16.0 Cr–S (2.43 to 2.52 Å) and 4.6 Cr–Cr (2.91 to 2.99 Å) bonds per nm², for the two new faces together.", "The slab is bare and stoichiometric. A learned potential (PET-OMat) chose its cut and starting positions, from which r²SCAN relaxed it. A reconstruction may have been missed, and no other thickness was tried.", "The remaining notes are on the crystal's structure and ground state.", "Without a U, r²SCAN can turn an insulating sulfide or selenide with moments into a metal, as r²SCAN did GaV₄S₈ in our tests, though most such metals had no gap in HSE06 either.", "r²SCAN can give a metal moments that are too large, or that the real one lacks, and can choose the wrong order.", "r²SCAN's large moments on Cr made several metals' volumes over 5% too large in our tests."], "caution": "The crystal's structure or ground state is in some doubt; see the notes after the results.", "values": {"surface_energy_J_per_m2": 0.66, "work_function_eV": 4.58, "tensile_surface_stress_averaged_over_directions_N_per_m": 1.6, "outer_atoms_move_out_from_slab_middle_A": {"S": -0.05}, "moment_within_spheres_of_topmost_atoms_μB": {"Cr": {"least": 2.97, "greatest": 3.52}}, "their_moment_within_spheres_in_the_crystal_μB": {"Cr": {"least": 2.91, "greatest": 3.41}}}, "structure": {"cell": {"a": 6.026, "c": 11.624}, "sites": [["Cr", "2a", 0, 0, 0.25], ["Cr", "2b", 0, 0, 0], ["Cr", "2c", "1/3", "2/3", 0.25], ["Cr", "4f", "1/3", "2/3", -0.0075], ["S", "12i", 0.0093, 0.3382, 0.1195]], "relaxed_in": "r²SCAN", "starting_structure": "a measured one from the Crystallography Open Database", "slab": {"atoms": 110, "thickness_A": 10.5, "surface_cell": {"a": 10.44, "b": 16.74, "gamma": 90.0}}}, "ground_state": {"method": "r²SCAN", "program": "dft", "energy_above_hull_meV_per_atom": 0, "magnetic_order": "ferrimagnetic"}, "notes_on_the_results": {"notes": ["The remaining notes are on the crystal's structure and ground state.", "The Cr ions lie on a symmetry axis and, by a rough count from the net moment, may have their d level partly filled, and no run started from a Jahn–Teller distortion that alternates from ion to ion. So r²SCAN could have missed a gap that needs such a distortion, or an order of the orbitals or charges."]}, "run_times": {"this_property": ["The learned potential PET-OMat, first guess at the structure, which DFT may not use (22 atoms): 8 s on 4 vCPUs (Intel Xeon).", "The learned potential PET-OMat, screening and relaxations of candidate slabs, 4 runs: from 44 s (at most 96 atoms, 1 face) to 3.8 min (at most 96 atoms, 11 faces) on 16 vCPUs, summing to 6.6 min.", "r²SCAN relaxation in a fixed cell, 3 runs (spin-polarised, cell with vacuum): from 1.7 min (44 atoms, 24 k-points, 6 steps) to 3.2 min (110 atoms, 12 k-points, 5 steps) on 16 vCPUs (AMD EPYC), summing to 6.8 min.", "r²SCAN single point, 5 runs (spin-polarised): from 2.0 min (44 atoms, 45 k-points, cell with vacuum) to 5.6 min (110 atoms, 24 k-points, cell with vacuum) on 16 vCPUs, summing to 17 min.", "r²SCAN single point (22 atoms, 744 k-points, spin-polarised): 14 s on one H100 GPU.", "Together these used 8.1 vCPU-hours and 14 s of an H100.", "These runs were for 3 cuts of its faces together."]}}